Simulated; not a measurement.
{"formula": "Sr2AcTaN4", "space_group": "Pmn2_1", "property": "orbital make-up of the electronic states", "method": {"name": "r²SCAN, with Löwdin's projections of the states", "program": "our DFT code", "known_error": "In our tests on 61 crystals, our DFT code and VASP agreed within 0.05 eV on a centre and 1 point on a share nine times in ten, but another choice of orbitals often changes a share by 10 to 60% of itself, and typically moves a centre by 0.1 eV, or by 0.3 for an early metal's d and 0.7 for a metal's p."}, "notes": ["Our DFT code projects the states on free atoms' orbitals, made orthogonal by Löwdin's method, and our own script averages over energy, so counts and shares are approximate.", "A shell's centre is the mean energy of the middle 80% of its filled states, over all its element's atoms, and its marks are the means around their 10% and 90% points. Its count includes its share of the bonds, so a formally empty shell has one too.", "What a shell has below the lowest energy that is counted, as in the 2s bands of N, O and F, is left out, so its count can be short.", "Energies are from the valence-band top, and states are counted down to −12 eV. A shell may have gaps between its marks, so its centre is a mean and needn't be a level. Weight in a distant band can pull a mark far out, and the centre too.", "The shares of the highest filled and the lowest empty state are means over any states that are degenerate with them. Those within 0.3 eV can differ, since a flatter band nearby can outweigh that state.", "The empty d shell of Sr is projected on for the shares, and not for the counts.", "The d shells of Sr and Ac are wide enough to take in part of the neighbours' states, so their weight in the filled states can be too high.", "The f shell of Ac is empty in the free atom, so its count is mixed in from other states, and its weight in the filled states depends much on the projection.", "r²SCAN puts the empty f levels of Ac too low, so their share of the lowest empty states can be too high.", "These states are calculated without spin–orbit coupling, which would split Ta 5d.", "The remaining notes are on the crystal's structure and ground state.", "The gap in r²SCAN is typically 20 to 30% too narrow, by our tests."], "caution": "Some of these results are doubtful; see the notes after them.", "values": {"filled_shells": {"Ac 6d": {"electrons_per_atom": 1.7, "centre_eV": -2.26, "lower_mark_eV": -8.4, "upper_mark_eV": -0.7}, "Ac 5f": {"electrons_per_atom": 0.4, "centre_eV": -1.67, "lower_mark_eV": -6.6, "upper_mark_eV": -0.5}, "Ta 5d": {"electrons_per_atom": 3.1, "centre_eV": -2.52, "lower_mark_eV": -7.2, "upper_mark_eV": -1.9}, "N 2p": {"electrons_per_atom": 4.3, "centre_eV": -1.62, "lower_mark_eV": -2.8, "upper_mark_eV": -0.4}}, "shares_within_0.3_eV_of_the_valence_band_top_percent": {"N 2p": 84, "Sr 4d": 6, "Ac 6d": 3, "Ac 5f": 1, "Ta 5d": 1, "the rest": 5}, "shares_within_0.3_eV_of_the_conduction_band_bottom_percent": {"Ac 5f": 6, "Sr 4d": 6, "N 2p": 4, "Ac 6d": 3, "Ta 5d": 3, "the rest": 78}, "shares_of_the_highest_filled_state_percent": {"N 2p": 87, "Sr 4d": 5, "Ac 6d": 2, "the rest": 6}, "shares_of_the_lowest_empty_state_percent": {"Ac 5f": 6, "Sr 4d": 3, "N 2p": 2, "Ac 6d": 1, "the rest": 87}}, "structure": {"cell": {"a": 7.821, "b": 7.108, "c": 5.802}, "sites": [["Sr", "4b", 0.2443, 0.164, 0], ["Ac", "2a", 0, 0.3647, 0.4974], ["Ta", "2a", 0, 0.6793, 0.9743], ["N", "2a", 0, 0.4081, 0.0492], ["N", "2a", 0, 0.6817, 0.6424], ["N", "4b", 0.2147, 0.8077, 0.0615]], "relaxed_in": "r²SCAN", "starting_structure": "a calculated one from the Alexandria database"}, "ground_state": {"method": "r²SCAN", "program": "our DFT code", "energy_above_hull_meV_per_atom": 3, "magnetic_order": "none"}, "notes_on_the_results": {"notes": ["The rest of the states lies in shells that aren't named, such as most elements' outer s, or in no orbital, as between the atoms. At the conduction-band bottom it is so large that the named shells are a poor description. Most metals' empty p shells aren't projected on, so their neighbours' counts and shares take in part of that weight."]}, "run_times": {"this_property": ["Our DFT code, r²SCAN single point with density of states, 2 runs (16 atoms, 80 k-points, 560-point k-mesh for the density of states): 41 to 45 s each on 16 vCPUs (AMD EPYC).", "Of these, the runs added for the analysis of the shells (methods run: r²SCAN) used 12 vCPU-minutes.", "Of these, the runs added for the analysis of the band edges (methods run: r²SCAN) used 11 vCPU-minutes.", "A calculation may also rest on runs that weren't added for it."]}}